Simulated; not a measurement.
{"formula": "CaMg(CO3)2", "space_group": "R-3", "property": "band gap", "method": {"name": "HSE06, without phonons or spin–orbit coupling, but for the values that name the coupling", "program": "dft"}, "notes": ["HSE06's band edges were sought on its k-mesh, at points where the ground state's bands lie at or near their edges, and where its own levels pointed to a narrower gap. So a place that symmetry doesn't fix is usually taken from those bands, and is only rough.", "Coordinates of k are in the reciprocal axes of the conventional cell."], "structure": {"cell": {"a": 4.81, "c": 15.938}, "sites": [["Ca", "3a", 0, 0, 0], ["Mg", "3b", 0, 0, 0.5], ["C", "6c", 0, 0, 0.2427], ["O", "18f", 0.0344, 0.2827, 0.2437]], "relaxed_in": "r²SCAN", "starting_structure": "a measured one from the Crystallography Open Database"}, "values": {"band_gap_eV": 7.21, "gap_type": "indirect", "valence_top_at": "near k = (0.58, −0.47, 0.11)", "conduction_bottom_at": "near k = (0, 0, 1.18)", "least_direct_gap_eV": 7.68, "least_direct_gap_at": "zone-boundary point k = (0, 0.5, 1)", "band_gap_with_spin_orbit_eV": 7.21}, "ground_state": {"method": "r²SCAN", "program": "dft", "energy_above_hull_meV_per_atom": 0, "band_gap_eV": 5.87, "magnetic_order": "none"}, "notes_on_the_results": {"notes": ["Spin–orbit coupling doesn't change the gap in r²SCAN on this structure, and so is taken not to change HSE06's."], "on_the_method": {"known_error": "In our tests on 19 crystals other than halides to which it gave over 6 eV, HSE06 missed the measured gap, mostly an edge of absorption, by 0.65 eV on average, and was usually too narrow."}}, "run_times": {"this_property": ["HSE06 single point with band energies (10 atoms, 4×4×4 k-mesh, bands at 3 k-points): 12 s on 16 vCPUs (AMD EPYC).", "r²SCAN+SOC single point with band energies (10 atoms, 98 k-points, with a search for the band edges): 43 s on 16 vCPUs (AMD EPYC).", "Together these used 15 vCPU-minutes.", "Of these, the runs added for a study of the band edges with spin–orbit coupling used 11 vCPU-minutes."]}}